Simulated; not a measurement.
{"formula": "SrPdAl", "space_group": "P4/nmm", "property": "electric field gradients and quadrupole couplings", "method": {"name": "r²SCAN", "program": "dft", "known_error": "In our tests on 74 crystals, 83 quadrupole couplings of various elements lay typically 10% from the measured ones, and within 25% four times in five, though small ones can be far off."}, "notes": ["The gradients are for atoms at rest. Vzz is the tensor's principal value of largest size. A coupling is the size of eQVzz/h, for the isotope's tabulated quadrupole moment Q (Stone, IAEA, INDC(NDS)-0833, 2021)."], "caution": "Some of these results are doubtful; see the notes after them.", "values": {"sites": {"Sr": {"Vzz_1e21_V_per_m2": 2.52, "asymmetry": 0.0, "isotope": "87Sr", "quadrupole_coupling_size_MHz": 18.5, "highest_NQR_line_MHz": 3.09}, "Pd": {"Vzz_1e21_V_per_m2": null}, "Al": {"Vzz_1e21_V_per_m2": -0.54, "asymmetry": 0.0, "Vzz_axis": "along c", "isotope": "27Al", "quadrupole_coupling_size_MHz": 1.92, "highest_NQR_line_MHz": 0.576}}}, "structure": {"origin_choice": 2, "cell": {"a": 4.349, "c": 7.734}, "sites": [["Sr", "2c", 0.25, 0.25, 0.3343], ["Pd", "2c", 0.25, 0.25, 0.8263], ["Al", "2a", 0.75, 0.25, 0]], "relaxed_in": "r²SCAN", "starting_structure": "a calculated one from the Alexandria database"}, "ground_state": {"method": "r²SCAN", "program": "dft", "energy_above_hull_meV_per_atom": 28, "magnetic_order": "none"}, "notes_on_the_results": {"notes": ["In 10²¹ V/m², Vzz comes out as −0.29 (asymmetry 0.00) at Pd. That isn't given as a value, since it changes much with the k-points.", "By Löwdin's projections, Al's p orbital along the axis of Vzz holds 0.81 electrons, and the two across it 0.67 each on average. These counts move charge from anions to cations, so they compare only between sites with like neighbours, and to about 0.03 electron. In our tests an imbalance of under 0.2 electron followed the gradient poorly.", "At Sr, a coarser mesh of k-points may change the gradient by up to a quarter, or by 0.04 × 10²¹ V/m² where it is small.", "The remaining notes are on the crystal's structure and ground state.", "Another structure of this formula, one built by analogy with a form of CaPdAl, in space group Pbcm, lies 15 meV per atom below the crystal."]}, "run_times": {"this_property": ["r²SCAN single point with electric field gradients (6 atoms, 2,700 k-points): 9 s on 16 vCPUs (AMD EPYC).", "r²SCAN single point with electric field gradients (6 atoms, 1,280 k-points): 16 s on 4 vCPUs (AMD EPYC).", "r²SCAN single point (6 atoms, 576 k-points): 12 s on 4 vCPUs (AMD EPYC).", "Together these used 4.3 vCPU-minutes."]}}